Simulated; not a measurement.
{"material": "amorphous In₄₆Sn₂₉Si₂₅ oxide", "family": "amorphous oxide semiconductors", "design": {"base": "In", "second": "Sn", "second_percent": 29, "third": "Si", "third_percent": 25, "fourth": null, "fourth_percent": 0}, "nominal_atomic_percent": {"In": 16.61, "O": 63.9, "Si": 9.03, "Sn": 10.47}, "method": "One cell of this glass, which learned potentials quenched from the melt and DFT then relaxed. One cell's values scatter about the glass's. Springs kept the hot anions from pairing. So fast a quench leaves more disorder than a real glass has, and the composition may really crystallise or unmix. VASP then calculated the cells in r²SCAN+rVV10 at one k-point, without spin. A cell counts as relaxed if no force is over 0.15 eV/Å. A learned potential proposes how the ions follow a strain or a field, and directions in which it slides are pinned. That can leave one cell's modulus a fifth too high. The moduli are Voigt's averages, an upper bound. Neighbours are counted within 1.32 times the cation's usual distance to its three nearest anions, and their means are over the cations. The mean bond length averages each kind of bond's median. The formation energy is from the elements' crystals and molecules, whose runs had their own cutoff and k-meshes, with no correction. The electrons' responses are plain r²SCAN's. The spectrum is of independent electrons on a finer mesh, with the empty bands raised by HSE06's shift. Tauc's line is fitted where α is 30,000 to 200,000 per cm, and no gap is given where it ends well below the cells' lowest transitions. The index is at 633 nm, from ε∞ in a finite field, with that spectrum's dispersion.", "check_against_measurements": {"summary": "Against measurements on dense films and bulk glasses of oxides and oxynitrides, this method's mean error, and its root-mean-square error in a change, were: density 1% low and 5% (45 cases); Young's modulus 18% low and 21% (29 cases); index 1% high and 3% (34 cases); dielectric constant κ 3% low and 37% (76 cases); Tauc gap 13% low and 23% (31 cases, and 1 with no value). Over amorphous materials of all sorts, they were 1% high and 2% for 50 bond lengths, and 1% high and 13% for 53 coordination numbers. No formation energy or thermal conductivity was compared.", "properties": {"density": {"bar": "met", "least_change_taken_as_resolved": "12%"}, "Young's modulus": {"bar": "missed, with an error in a change of 21% (23% among films), against a bar of 11% and 64% for predicting no change", "least_change_taken_as_resolved": "26%"}, "refractive index": {"bar": "missed, with an error in a change of 4.1% among films, against a bar of 3.5% and 19% for predicting no change", "least_change_taken_as_resolved": "7%"}, "dielectric constant κ": {"bar": "missed, with an error in a change of 37% (45% among films), against a bar of 15% and 90% for predicting no change", "least_change_taken_as_resolved": "57%"}, "mean bond length": {"bar": "missed, with an error in a change of 2.7% among films, against a bar of 2% and 22% for predicting no change", "least_change_taken_as_resolved": "4%"}, "mean coordination number": {"bar": "missed, with an error in a change of 13% (15% among films), against a bar of 10% and 69% for predicting no change", "least_change_taken_as_resolved": "17%"}}}, "atoms_in_the_cell": {"In": 16, "O": 62, "Si": 9, "Sn": 10}, "density_g_per_cm3": 5.338, "youngs_modulus_gpa": 97.952, "mean_coordination": 5.229, "mean_bond_length_angstrom": 2.017, "formation_energy_ev_per_atom": -2.078, "bulk_modulus_gpa": 83.943, "shear_modulus_gpa": 37.514, "failures": [], "structure_from_the_learned_potential": {"cubic_cell_side_angstrom": 11.032, "positions_angstrom": {"In": [[3.478, 0.286, 1.582], [5.005, 6.505, 8.944], [7.553, 5.324, 10.939], [0.233, 4.825, 0.334], [3.071, 2.148, 7.729], [6.644, 1.882, 2.693], [0.64, 0.303, 10.389], [10.854, 3.518, 3.257], [3.807, 8.987, 7.006], [8.802, 2.224, 5.648], [3.223, 5.757, 6.079], [5.807, 2.939, 9.927], [1.249, 9.281, 1.931], [5.475, 1.028, 6.14], [1.95, 7.971, 9.379], [8.683, 0.378, 8.35]], "O": [[4.777, 10.465, 0.074], [1.649, 9.554, 10.779], [6.25, 0.382, 4.156], [9.708, 0.947, 10.131], [10.808, 7.818, 1.693], [2.25, 4.036, 7.086], [1.402, 3.708, 10.155], [5.634, 4.94, 10.241], [1.859, 9.414, 7.699], [7.263, 6.961, 9.46], [9.641, 5.149, 3.958], [9.478, 5.989, 0.428], [7.747, 9.282, 4.991], [0.784, 0.135, 5.926], [1.706, 7.827, 3.416], [2.064, 2.953, 3.65], [8.601, 0.863, 1.917], [7.321, 5.525, 1.942], [5.315, 2.874, 7.23], [7.33, 4.175, 8.287], [10.359, 3.121, 1.241], [0.788, 5.204, 2.347], [10.871, 1.427, 3.455], [3.749, 7.695, 5.393], [3.415, 9.108, 1.898], [6.798, 6.468, 4.383], [10.924, 10.81, 1.37], [2.191, 10.883, 3.166], [9.333, 2.434, 7.757], [5.749, 3.646, 3.579], [6.798, 1.207, 9.448], [7.371, 3.972, 5.821], [9.213, 8.473, 10.602], [9.972, 4.955, 7.844], [1.444, 0.927, 8.416], [9.783, 10.273, 3.714], [7.612, 0.8, 6.558], [1.044, 5.887, 5.422], [10.028, 7.875, 4.663], [4.907, 8.772, 8.857], [8.374, 8.43, 2.588], [10.804, 2.967, 5.445], [3.236, 3.913, 1.038], [3.574, 5.463, 3.945], [8.332, 2.83, 3.676], [4.585, 1.834, 2.221], [8.981, 3.82, 10.06], [5.373, 9.903, 5.964], [0.431, 6.896, 10.3], [3.574, 7.119, 10.483], [3.141, 6.964, 7.874], [5.587, 8.886, 3.468], [5.303, 5.465, 7.056], [7.043, 2.833, 0.717], [6.642, 8.382, 0.45], [7.45, 9.724, 9.23], [3.363, 1.467, 5.716], [4.879, 6.96, 1.902], [2.153, 1.473, 0.384], [4.378, 0.336, 7.921], [3.756, 2.646, 9.718], [10.461, 10.342, 8.115]], "Si": [[6.271, 9.821, 4.615], [8.989, 8.894, 4.013], [6.28, 4.174, 7.0], [10.02, 0.345, 2.581], [0.853, 10.721, 7.466], [10.232, 7.408, 0.241], [8.946, 3.836, 8.433], [7.655, 8.379, 10.145], [2.633, 2.976, 10.899]], "Sn": [[5.597, 10.63, 9.282], [3.683, 7.528, 3.441], [7.568, 4.738, 3.882], [8.887, 2.182, 0.356], [1.709, 1.181, 4.534], [0.1, 6.593, 3.65], [3.822, 3.697, 2.933], [4.591, 8.441, 0.445], [6.757, 7.352, 2.609], [0.367, 4.459, 6.576]]}}, "structure_relaxed_by_dft": {"cubic_cell_side_angstrom": 10.992, "positions_angstrom": {"In": [[3.464, 0.304, 1.579], [4.97, 6.466, 8.931], [7.534, 5.278, 10.903], [0.274, 4.823, 0.326], [3.044, 2.129, 7.713], [6.622, 1.888, 2.665], [0.641, 0.302, 10.338], [10.839, 3.518, 3.232], [3.785, 8.971, 6.99], [8.811, 2.195, 5.599], [3.238, 5.734, 6.063], [5.786, 2.928, 9.876], [1.24, 9.265, 1.948], [5.447, 1.043, 6.108], [1.931, 7.94, 9.348], [8.634, 0.371, 8.312]], "O": [[4.764, 10.435, 0.088], [1.658, 9.521, 10.741], [6.195, 0.394, 4.113], [9.663, 0.929, 10.081], [10.773, 7.801, 1.717], [2.268, 4.018, 7.069], [1.381, 3.685, 10.058], [5.594, 4.918, 10.22], [1.839, 9.372, 7.672], [7.232, 6.919, 9.436], [9.616, 5.127, 3.961], [9.443, 5.955, 0.468], [7.719, 9.272, 4.962], [0.749, 0.113, 5.886], [1.698, 7.821, 3.444], [2.064, 2.942, 3.603], [8.554, 0.844, 1.901], [7.279, 5.479, 1.945], [5.301, 2.868, 7.211], [7.316, 4.148, 8.276], [10.366, 3.107, 1.227], [0.808, 5.21, 2.338], [10.791, 1.425, 3.465], [3.749, 7.68, 5.387], [3.395, 9.082, 1.909], [6.762, 6.453, 4.377], [10.897, 10.794, 1.352], [2.188, 10.868, 3.168], [9.326, 2.42, 7.706], [5.714, 3.628, 3.602], [6.775, 1.202, 9.392], [7.38, 3.956, 5.812], [9.176, 8.443, 10.584], [9.942, 4.957, 7.79], [1.405, 0.921, 8.372], [9.786, 10.191, 3.676], [7.58, 0.803, 6.51], [1.06, 5.865, 5.407], [9.978, 7.823, 4.692], [4.869, 8.731, 8.848], [8.346, 8.364, 2.582], [10.835, 2.932, 5.427], [3.162, 3.945, 1.015], [3.558, 5.454, 3.926], [8.314, 2.821, 3.641], [4.59, 1.878, 2.118], [9.0, 3.806, 10.018], [5.349, 9.881, 5.942], [0.424, 6.865, 10.282], [3.527, 7.073, 10.469], [3.11, 6.92, 7.855], [5.556, 8.848, 3.451], [5.298, 5.454, 7.034], [7.044, 2.848, 0.695], [6.605, 8.351, 0.456], [7.412, 9.676, 9.187], [3.332, 1.464, 5.697], [4.84, 6.915, 1.89], [2.136, 1.473, 0.375], [4.341, 0.322, 7.899], [3.744, 2.629, 9.679], [10.391, 10.272, 8.077]], "Si": [[6.238, 9.796, 4.587], [8.96, 8.841, 4.006], [6.276, 4.162, 6.978], [9.976, 0.334, 2.566], [0.821, 10.661, 7.428], [10.188, 7.38, 0.272], [8.94, 3.822, 8.392], [7.625, 8.342, 10.114], [2.607, 2.973, 10.838]], "Sn": [[5.568, 10.59, 9.258], [3.669, 7.512, 3.44], [7.546, 4.724, 3.882], [8.885, 2.176, 0.355], [1.672, 1.202, 4.529], [0.107, 6.576, 3.657], [3.81, 3.711, 2.892], [4.548, 8.409, 0.441], [6.716, 7.311, 2.586], [0.392, 4.438, 6.558]]}}, "run_times": ["melt and quench on the learned potential PET-MAD-S 1.6 (with VASP's single points, to correct its pressure), 6 runs (97 to 102 atoms): 2,567 to 3,384 s each on 16 vCPUs (AMD EPYC, Intel Xeon).", "r²SCAN+rVV10 relaxation in VASP, 6 runs (97 to 102 atoms): 565 to 2,650 s each on 16 vCPUs (AMD EPYC, Intel Xeon).", "r²SCAN response to a field in VASP, 4 runs (97 to 102 atoms): 2,276 to 3,466 s each on 16 vCPUs (AMD EPYC, Intel Xeon).", "r²SCAN+rVV10 force constants in VASP, 4 runs (97 to 102 atoms): 621 to 1,389 s each on 16 vCPUs (AMD EPYC, Intel Xeon).", "r²SCAN+rVV10 elastic constants in VASP, 6 runs (97 to 102 atoms): 1,857 to 3,507 s each on 16 vCPUs (AMD EPYC).", "HSE06 levels in VASP, 4 runs (97 to 102 atoms): 203 to 425 s each on 16 vCPUs (AMD EPYC, Intel Xeon).", "r²SCAN optical spectrum in VASP, 4 runs (97 to 102 atoms): 1,661 to 2,839 s each on 16 vCPUs (AMD EPYC)."]}